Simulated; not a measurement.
{"formula": "C11H14N2O5", "space_group": "P-1", "property": "electric field gradients and quadrupole couplings", "method": {"name": "r²SCAN+rVV10", "program": "dft", "known_error": "In our tests on 74 crystals, 83 quadrupole couplings of various elements lay typically 10% from the measured ones, and within 25% four times in five, though small ones can be far off."}, "notes": ["The gradients are for atoms at rest. Vzz is the tensor's principal value of largest size. A coupling is the size of eQVzz/h, for the isotope's tabulated quadrupole moment Q (Stone, IAEA, INDC(NDS)-0833, 2021). A site's number counts its element's sites in the structure's order.", "Our tests had no ²H, and no ¹⁴N in a molecule. Where water or a CH₃, NH₃ or NH₄ group turns, a measured coupling is an average, and can be far smaller.", "The remaining notes are on the crystal's structure and ground state.", "In a crystal of molecules, the gap in r²SCAN+rVV10 was typically 35 to 45% narrower than by G₀W₀ in our tests."], "caution": "Some of these results are doubtful; see the notes after them.", "values": {"sites": {"C1": {"Vzz_1e21_V_per_m2": 1.85, "asymmetry": 0.2}, "C2": {"Vzz_1e21_V_per_m2": 2.74, "asymmetry": 0.91}, "C3": {"Vzz_1e21_V_per_m2": 1.77, "asymmetry": 0.55}, "C4": {"Vzz_1e21_V_per_m2": -3.09, "asymmetry": 0.29}, "C5": {"Vzz_1e21_V_per_m2": 2.66, "asymmetry": 0.14}, "C6": {"Vzz_1e21_V_per_m2": -2.24, "asymmetry": 0.91}, "C7": {"Vzz_1e21_V_per_m2": 4.85, "asymmetry": 0.03}, "C8": {"Vzz_1e21_V_per_m2": -2.59, "asymmetry": 0.72}, "C9": {"Vzz_1e21_V_per_m2": 0.61, "asymmetry": 0.57}, "C10": {"Vzz_1e21_V_per_m2": 5.13, "asymmetry": 0.13}, "C11": {"Vzz_1e21_V_per_m2": 2.35, "asymmetry": 0.43}, "H1": {"Vzz_1e21_V_per_m2": 2.88, "asymmetry": 0.1, "isotope": "2H", "quadrupole_coupling_size_MHz": 0.199, "highest_NQR_line_MHz": 0.154}, "H2": {"Vzz_1e21_V_per_m2": 2.72, "asymmetry": 0.08, "isotope": "2H", "quadrupole_coupling_size_MHz": 0.188, "highest_NQR_line_MHz": 0.145}, "H3": {"Vzz_1e21_V_per_m2": 2.68, "asymmetry": 0.08, "isotope": "2H", "quadrupole_coupling_size_MHz": 0.185, "highest_NQR_line_MHz": 0.143}, "H4": {"Vzz_1e21_V_per_m2": 2.62, "asymmetry": 0.03, "isotope": "2H", "quadrupole_coupling_size_MHz": 0.181, "highest_NQR_line_MHz": 0.137}, "H5": {"Vzz_1e21_V_per_m2": 2.69, "asymmetry": 0.09, "isotope": "2H", "quadrupole_coupling_size_MHz": 0.186, "highest_NQR_line_MHz": 0.144}, "H6": {"Vzz_1e21_V_per_m2": 2.72, "asymmetry": 0.01, "isotope": "2H", "quadrupole_coupling_size_MHz": 0.188, "highest_NQR_line_MHz": 0.142}, "H7": {"Vzz_1e21_V_per_m2": 2.75, "asymmetry": 0.08, "isotope": "2H", "quadrupole_coupling_size_MHz": 0.19, "highest_NQR_line_MHz": 0.147}, "H8": {"Vzz_1e21_V_per_m2": 3.46, "asymmetry": 0.13, "isotope": "2H", "quadrupole_coupling_size_MHz": 0.239, "highest_NQR_line_MHz": 0.187}, "H9": {"Vzz_1e21_V_per_m2": 2.76, "asymmetry": 0.02, "isotope": "2H", "quadrupole_coupling_size_MHz": 0.191, "highest_NQR_line_MHz": 0.144}, "H10": {"Vzz_1e21_V_per_m2": 2.8, "asymmetry": 0.1, "isotope": "2H", "quadrupole_coupling_size_MHz": 0.193, "highest_NQR_line_MHz": 0.15}, "H11": {"Vzz_1e21_V_per_m2": 2.75, "asymmetry": 0.1, "isotope": "2H", "quadrupole_coupling_size_MHz": 0.19, "highest_NQR_line_MHz": 0.147}, "H12": {"Vzz_1e21_V_per_m2": 2.71, "asymmetry": 0.19, "isotope": "2H", "quadrupole_coupling_size_MHz": 0.187, "highest_NQR_line_MHz": 0.149}, "H13": {"Vzz_1e21_V_per_m2": 2.77, "asymmetry": 0.04, "isotope": "2H", "quadrupole_coupling_size_MHz": 0.192, "highest_NQR_line_MHz": 0.145}, "H14": {"Vzz_1e21_V_per_m2": 2.73, "asymmetry": 0.04, "isotope": "2H", "quadrupole_coupling_size_MHz": 0.189, "highest_NQR_line_MHz": 0.143}, "O1": {"Vzz_1e21_V_per_m2": -22.6, "asymmetry": 0.56, "isotope": "17O", "quadrupole_coupling_size_MHz": 14.0, "highest_NQR_line_MHz": 3.98}, "O2": {"Vzz_1e21_V_per_m2": -22.6, "asymmetry": 0.57, "isotope": "17O", "quadrupole_coupling_size_MHz": 14.0, "highest_NQR_line_MHz": 3.97}, "O3": {"Vzz_1e21_V_per_m2": 17.4, "asymmetry": 0.66, "isotope": "17O", "quadrupole_coupling_size_MHz": 10.8, "highest_NQR_line_MHz": 3.02}, "O4": {"Vzz_1e21_V_per_m2": -20.0, "asymmetry": 0.83, "isotope": "17O", "quadrupole_coupling_size_MHz": 12.4, "highest_NQR_line_MHz": 3.37}, "O5": {"Vzz_1e21_V_per_m2": 15.7, "asymmetry": 0.91, "isotope": "17O", "quadrupole_coupling_size_MHz": 9.74, "highest_NQR_line_MHz": 2.62}, "N1": {"Vzz_1e21_V_per_m2": -2.24, "asymmetry": 0.13, "Vzz_axis": "at 62° to its shortest bond (to O)", "isotope": "14N", "quadrupole_coupling_size_MHz": 1.11, "highest_NQR_line_MHz": 0.866}, "N2": {"Vzz_1e21_V_per_m2": -9.19, "asymmetry": 0.08, "Vzz_axis": "at 68° to the line to its nearest atom, an H", "isotope": "14N", "quadrupole_coupling_size_MHz": 4.54, "highest_NQR_line_MHz": 3.5}}}, "structure": {"cell": {"a": 8.559, "b": 8.334, "c": 9.299, "alpha": 70.46, "beta": 62.48, "gamma": 80.37}, "sites": [["C", "2i", 0.0445, 0.2638, 0.038], ["C", "2i", 0.0105, 0.7842, 0.2126], ["C", "2i", 0.1491, 0.1588, 0.7948], ["C", "2i", 0.1164, 0.6874, 0.9674], ["C", "2i", 0.1775, 0.1901, 0.9191], ["C", "2i", 0.1438, 0.7076, 0.0987], ["C", "2i", 0.2387, 0.6143, 0.7092], ["C", "2i", 0.285, 0.068, 0.6716], ["C", "2i", 0.3527, 0.1453, 0.9248], ["C", "2i", 0.3228, 0.4894, 0.1846], ["C", "2i", 0.4933, 0.1205, 0.758], ["H", "2i", 0.0679, 0.2808, 0.1368], ["H", "2i", 0.1345, 0.528, 0.7477], ["H", "2i", 0.2212, 0.452, 0.3149], ["H", "2i", 0.2221, -0.0409, 0.6796], ["H", "2i", 0.2121, 0.74, 0.6368], ["H", "2i", 0.3401, 0.0269, 0.027], ["H", "2i", 0.3164, 0.4129, 0.1123], ["H", "2i", 0.3941, 0.8902, 0.8124], ["H", "2i", 0.3902, 0.2435, 0.9564], ["H", "2i", 0.3656, 0.5663, 0.6317], ["H", "2i", 0.4526, 0.4742, 0.1822], ["H", "2i", 0.4177, 0.1145, 0.429], ["H", "2i", 0.3821, 0.9246, 0.2364], ["H", "2i", 0.5187, 0.2401, 0.6557], ["O", "2i", 0.0752, 0.6841, 0.4428], ["O", "2i", 0.0549, 0.957, 0.3384], ["O", "2i", 0.255, 0.6229, 0.853], ["O", "2i", 0.3023, 0.6681, 0.1045], ["O", "2i", 0.344, 0.1831, 0.508], ["N", "2i", 0.0483, 0.81, 0.3424], ["N", "2i", 0.4335, -0.0019, 0.7123]], "relaxed_in": "r²SCAN+rVV10", "starting_structure": "a measured one from the Crystallography Open Database"}, "ground_state": {"method": "r²SCAN+rVV10", "program": "dft", "energy_above_hull_meV_per_atom": 344, "magnetic_order": "none"}, "notes_on_the_results": {"notes": ["By Löwdin's projections, N1's p orbital along the axis of Vzz holds 1.13 electrons, and the two across it 1.05 each on average; N2's p orbital along the axis of Vzz holds 1.66 electrons, and the two across it 1.20 each on average. These counts move charge from anions to cations, so they compare only between sites with like neighbours, and to about 0.03 electron. In our tests such counts followed large changes of a gradient, but not always those of about 10%.", "Where the asymmetry is near 1, Vzz's sign and axis say little.", "The remaining notes are on the crystal's structure and ground state.", "The crystal's relaxation moved far from the starting structure.", "Its cell's c ends 6% longer than in the measured structure from which it began, which is beyond the usual error."]}, "run_times": {"this_property": ["r²SCAN+rVV10 single point with electric field gradients (64 atoms, 80 k-points): 36 s on 16 vCPUs (Intel Xeon).", "r²SCAN+rVV10 single point (64 atoms, 80 k-points): 61 s on 16 vCPUs (Intel Xeon).", "Together these used 26 vCPU-minutes."]}}